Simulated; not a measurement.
{"formula": "Ni2Cu5Ga", "space_group": "Pbam", "property": "relaxed structure and formation energy", "method": {"name": "r²SCAN", "program": "dft", "known_error": "On alloys and other crystals with few anions or none in our tests, it missed measured formation enthalpies by 0.05 eV per atom and volumes by 1.5% on average. Its competing phases and elements may have used any of our builds. Put on one zero, their energies agreed within 0.13 meV per atom in nine of ten, but about one magnetic run in fifty ended in another state."}, "notes": ["A learned potential took the relaxation's first steps, and DFT finished it. No distortion of lower symmetry was looked for, except any that an order of spins or orbitals brings, so the crystal may be unstable against one.", "The hull is built from a list of measured and predicted phases of these elements, in the same method. Most of those were relaxed by a learned potential and then loosely by DFT, which in a few left the potential's cell as it was.", "In our tests the cohesive energies of 22 transition metals missed by 0.4 eV per atom on average, and a compound carries its elements' errors in proportion.", "The states at the Fermi level are averaged over about 0.1 eV.", "A label such as Cu1 counts that element's sites, in the structure's order.", "The formation energy is relative to ferromagnetic fcc Ni, fcc Cu and α-Ga.", "Our list of phases has no other structure of this formula, so none was compared."], "values": {"formation_energy_eV_per_atom": -0.098, "energy_above_hull_meV_per_atom": 32, "cohesive_energy_eV_per_atom": 4.05, "band_gap_eV": 0.0, "states_at_fermi_level_per_eV_per_atom": 0.27, "unenhanced_sommerfeld_coefficient_mJ_per_K2_per_mol_of_atoms": 0.63, "density_g_per_cm3": 9.19, "volume_Å3_per_atom": 11.4, "magnetic_order": "none", "dimensions_of_bonding": 3, "is_polar": false, "nearest_neighbours_Å": {"Ni–Ga": 2.45, "Cu–Cu": 2.49}, "neighbours": {"Ni": "2 Ga at 2.45 Å and 10 Cu (4 at 2.53, 4 at 2.55 and 2 at 2.56 Å) [cuboctahedron]", "Cu1": "6 Cu (4 at 2.50 and 2 at 2.52 Å), 2 Ga at 2.54 Å and 4 Ni at 2.55 Å [cuboctahedron]", "Cu2": "6 Cu (2 at 2.49 and 4 at 2.50 Å), 4 Ni (2 at 2.53 and 2 at 2.55 Å) and 2 Ga at 2.60 Å [cuboctahedron]", "Cu3": "7 Cu at 2.49 to 2.54 Å, 4 Ni (2 at 2.53 and 2 at 2.56 Å) and 1 Ga at 2.55 Å [cuboctahedron]", "Ga": "4 Ni at 2.45 Å and 8 Cu (2 at 2.54, 2 at 2.55 and 4 at 2.60 Å) [cuboctahedron]"}, "shortest_distances_of_other_pairs_Å": {"Ni–Ni": 3.39, "Ga–Ga": 3.54}, "lowest_mixture_of_other_formulas": [{"formula": "Ni2CuGa", "space_group": "I4/mmm", "share_of_atoms": 0.5, "formation_energy_eV_per_atom": -0.26, "structure_is_from": "our own calculations"}, {"formula": "Cu", "share_of_atoms": 0.5}], "energy_above_that_mixture_meV_per_atom": 32}, "structure": {"cell": {"a": 5.078, "b": 10.144, "c": 3.542}, "sites": [["Ni", "4g", 0.2314, 0.3793, 0], ["Cu", "2b", 0, 0, 0.5], ["Cu", "4g", 0.2292, 0.13, 0], ["Cu", "4h", 0.022, 0.7515, 0.5], ["Ga", "2d", 0, 0.5, 0.5]], "relaxed_in": "r²SCAN", "before_relaxation": {"source": "a calculated one from the Alexandria database", "space_group": "Pbam", "cell": {"a": 5.136, "b": 10.259, "c": 3.607}, "sites": [["Ni", "4g", 0.2323, 0.3796, 0], ["Cu", "2b", 0, 0, 0.5], ["Cu", "4g", 0.2301, 0.1299, 0], ["Cu", "4h", 0.0204, 0.7515, 0.5], ["Ga", "2d", 0, 0.5, 0.5]]}}, "notes_on_the_results": {"notes": ["The relaxed crystal is itself among the listed phases, one from Alexandria.", "No lower state came from starting with parallel spins.", "Its electrons could fill whole bands, but these overlap the next by at least 1.32 eV."]}, "run_times": {"relaxation_and_ground_state": ["The learned potential PET-OMat, first guess at the structure, which DFT may not use (16 atoms): 9 s on 4 vCPUs (AMD EPYC).", "r²SCAN single point, 2 runs (16 atoms): 27 s (180 k-points, light settings) and 36 s (60 k-points, spin-polarised) on 4 vCPUs (Intel Xeon).", "r²SCAN single point, 3 runs (16 atoms): from 11 s (512 k-points) to 19 s (180 k-points, spin-polarised, light settings) on 16 vCPUs, summing to 46 s.", "r²SCAN relaxation, 2 runs (16 atoms): 22 s (216 k-points, 7 steps) and 44 s (512 k-points, 5 steps) on 16 vCPUs (Intel Xeon).", "r²SCAN single point with band energies (16 atoms, 240 k-points, bands at 224 k-points): 43 s on 16 vCPUs (Intel Xeon).", "Together these used 46 vCPU-minutes."]}}